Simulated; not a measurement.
{"formula": "K2TaCl6", "space_group": "Fm-3m", "property": "quasiparticle band gap", "method": {"name": "G₀W₀ from r²SCAN+U, without phonons or spin–orbit coupling", "program": "VASP 6.6.1", "known_error": "We have no test of this start against measurement, and in our tests on 16 magnetic insulators of 3d metals, G₀W₀ from r²SCAN missed the measured gap, mostly an optical one, by 0.35 eV on average and by 1.1 at worst, and was usually too narrow, but in one more, which r²SCAN leaves nearly without a gap, it was 2.3 eV too narrow."}, "notes": ["The remaining notes are on the crystal's structure and ground state.", "A real form can lie above another if it is made at high pressure or temperature. DFT can also misrank two forms, as r²SCAN puts rutile above anatase, and hcp Co above bcc.", "Without a U, the gap in r²SCAN+rVV10 of a compound with moments on an open d shell can be several times too narrow.", "The magnetic orders were compared without spin–orbit coupling, which is strong on Ta, and can change which is lowest.", "r²SCAN+rVV10 can choose the wrong magnetic order, or give one to a crystal that really has none."], "caution": "The crystal's structure or ground state is in some doubt; see the notes after the results.", "values": {"band_gap_eV": null}, "structure": {"cell": {"a": 9.799}, "sites": [["K", "8c", 0.25, 0.25, 0.25], ["Ta", "4a", 0, 0, 0], ["Cl", "24e", 0.2454, 0, 0]], "relaxed_in": "r²SCAN+rVV10", "starting_structure": "a measured one from the Crystallography Open Database"}, "ground_state": {"method": "r²SCAN+rVV10", "program": "our DFT code", "energy_above_hull_meV_per_atom": 7, "band_gap_eV": 0.2, "band_gap_with_spin_orbit_eV": 0.13, "magnetic_order": "ferromagnetic"}, "notes_on_the_results": {"notes": ["G₀W₀ gives no result, since VASP's run in r²SCAN+U ended with no gap, and so would screen the crystal as a metal.", "The remaining notes are on the crystal's structure and ground state.", "Its volume ends 6% smaller than in the measured structure from which it began, which is beyond the usual error.", "Another structure of this formula, one built by analogy with a form of K₂NbCl₆, in space group P4/mnc, lies 6 meV per atom below the crystal.", "A distortion to a lower symmetry strains the crystal by up to 1.4% and shifts atoms by up to 0.01 Å, which is averaged out in the structure that is given."]}, "run_times": {"this_property": ["VASP, G₀W₀@r²SCAN+U quasiparticle energies with ground states in r²SCAN and r²SCAN+U (9 atoms, 4 k-points, 576 bands, 100 eV screening cutoff, spin-polarised): 2.6 min on 16 vCPUs (AMD EPYC).", "VASP, ground state for G₀W₀, unfinished (9 atoms, 2×2×2 k-mesh): 99 s on 16 vCPUs (AMD EPYC).", "Together these used 68 vCPU-minutes."]}}